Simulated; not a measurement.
{"film": "amorphous In–Ga–Zn oxide (In:Ga:Zn = 1:2:1)", "defect": "an oxygen vacancy", "method": "Plane-wave PAW DFT in VASP 6.6.1, with the potentials In_d, Ga_d_GW, Zn, O and H, at 450 eV, in a periodic amorphous cell of about 72 metal atoms, made self-consistent at the one k-point (¼, ¼, ¼). Each run begins with a rough one in PBEsol, which in a charged cell gives a BRMIX warning, as it starts from neutral atoms. Every run is a single point at a structure that r²SCAN relaxed in our DFT code, in a cell that a learned potential had quenched. A defect's structure is a minimum from a search about one site. It needn't be the lowest there, nor its charge the stable one. The cell has one defect for about 100 O, and a uniform background cancels any charge. Its O are matched to the perfect film's by the least movement, which also names any vacant site, and a distance from the defect is from the nearest of that site and its H. r²SCAN and LAK are meta-GGAs, and HSE06 is a screened hybrid. A hyperfine coupling, as ESR or ENDOR sees it, is between the cell's one unpaired electron and a nucleus, with the atoms at rest, scalar relativity and no spin–orbit coupling. It has an isotropic (Fermi contact) part and a dipolar one, and its principal values include both. The core's polarisation is included for O, and left out for the metals. The nuclear g-factors are 5.586 for ¹H, −0.758 for ¹⁷O, 1.231 for ¹¹⁵In, 1.344 for ⁶⁹Ga and 0.350 for ⁶⁷Zn, from PySCF's table. An atom's spin is that within its own sphere, so the atoms' spins add up to less than one, and H's small sphere holds only about 37% of a neutral H atom's. The spread is the share of the atoms over which the spin lies, by the participation ratio of their spins' sizes. The pattern's standard deviation is that in field of all the ESR lines together, resolved splittings included, from the couplings of all the cell's In, Ga and H, taken as those isotopes, over all directions, at a g of 2 and in a much greater field. It isn't one line's width, and where one nucleus gives most of it, ESR may see separate lines. In, Ga and Zn count as bonded to O within 2.65, 2.35 and 2.5 Å, and to H within 2.45, 2.2 and 2.25, and H to O within 1.3.", "film's_making": "The film is modelled by 8 cubic, periodic and stoichiometric cells of 171 atoms, with no surface and no hydrogen of their own. A learned potential cooled each from a melt, at 10 K/ps from 1,900 to 700 K, at no pressure. r²SCAN relaxed the cells to zero pressure, though a cube keeps a shear stress of about 1 GPa, and aged them: it put a vacancy (neutral, and +2) or a proton at each O, or a hydride beside each metal atom, relaxed, undid that and relaxed again, and kept any form that was over 0.04 eV lower with no O–O or metal–metal bond. A wider search can still find lower ones. A sputtered or ALD film isn't made so, and its structure may differ.", "known_errors": "Such a form is almost never the stable one, and many sites have none. Of about 2,100, 99% lay over the mean of the two neighbouring charges in HSE06, and a neutral H atom by 1.7 to 3.2 eV. In eight small radicals in r²SCAN, each element's largest principal values were on average within 3% of those of PySCF with all electrons. In another, whose spin lies in a p orbital of O, r²SCAN's isotropic part there was 50% too large, and HSE06's 4%. At a Zn with spin in its d shell, the core's term that is left out can exceed the isotropic coupling. In six defects' cells in r²SCAN, four k-points moved the largest isotropic coupling by at most 3%, though in three the gap closed, so a larger cell, which wasn't tried, might not hold the electron so. LAK's and HSE06's values are at r²SCAN's structure, and would differ at their own. No second code has repeated a film.", "lab_check": "Against the largest principal values at ten nuclei, of interstitial Zn in ZnSe, H in CaF₂, muonium in MgO and the radicals ZnH, GaO and InO, HSE06's median miss was 5%, with eight within 30%, which passes our bars of 15% and three quarters. r²SCAN's was 5%, and LAK's 6%. But the only Ga and In among them, in GaO and InO, were 46 and 68% too small in HSE06, 30 and 44% in r²SCAN, and 10 and 12% in LAK. We found no measured coupling of a vacancy, or in a film.", "series": "Hyperfine couplings: oxygen vacancies in amorphous In–Ga–Zn oxide (In:Ga:Zn = 1:2:1)", "cell": {"name": "cell 3, site 106", "atoms_with_no_defect": "In18 Ga36 Zn18 O99", "side_Å": 12.83, "film's_density_g/cm³": 5.66}, "charge": "+1", "metals_about_the_vacant_site_in_the_perfect_film": "InGa2Zn", "atoms_within_4_Å_of_the_defect_or_described_below,_by_their_numbers_in_this_cell,_xyz_in_Å": "the vacant site: 0.00 0.00 0.00; Ga 22: 1.77 -0.28 0.07; In 2: -0.95 -0.28 -1.67; O 122: -1.96 1.30 -0.55; Ga 25: -0.78 2.31 0.59; Zn 68: -0.99 -2.06 1.23; O 133: -0.30 1.50 2.13; O 110: 0.87 -1.72 1.85; O 155: -1.86 -2.02 -0.68; O 125: 2.29 0.81 1.46; O 106: 2.44 0.30 -1.63; O 103: -2.15 -0.77 2.12; O 72: 0.22 -1.79 -2.62; O 138: 0.27 3.15 -0.62; O 120: 0.10 0.96 -3.14; O 73: 2.95 -1.73 0.12; Ga 48: -1.70 0.83 3.24; In 15: -3.66 0.53 0.68; In 12: 1.59 -0.47 -3.57; O 107: 0.71 -3.87 0.01; In 9: 1.51 2.07 3.02; In 7: -2.97 3.00 -1.62; In 4: 3.99 1.81 -1.49", "electrons": "one more than O²⁻, OH⁻, H⁻ and H₂ need", "spin's_spread": {"r²SCAN": 0.05, "LAK": 0.05, "HSE06": 0.045}, "atom_with_the_most_spin_in_its_sphere": {"r²SCAN": "Ga 22", "LAK": "Ga 22", "HSE06": "Ga 22"}, "nuclei,_which_are_any_H_and_the_atoms_with_the_most_spin_or_contact_density": [{"nucleus": "⁶⁹Ga of atom 22", "neighbours": "O at 1.84, 1.87 and 1.91 Å; nearest metal Ga at 3.04 Å", "from_the_defect_Å": 1.8, "in_the_perfect_film": "O at 1.84, 1.84, 1.86 and 1.90 Å; nearest metal Ga at 2.97 Å", "moved_from_there_Å": 0.11, "spin_in_s,_p_and_d": {"r²SCAN": "0.079 0.086 0.007", "LAK": "0.080 0.085 0.006", "HSE06": "0.079 0.087 0.009"}, "isotropic_coupling_MHz": {"r²SCAN": 1508, "LAK": 1559, "HSE06": 1492}, "principal_values_MHz": {"r²SCAN": [1451, 1454, 1619], "LAK": [1497, 1501, 1680], "HSE06": [1434, 1436, 1605]}}, {"nucleus": "¹¹⁵In of atom 2", "neighbours": "O at 2.14, 2.17, 2.19, 2.19 and 2.20 Å; nearest metal Zn at 3.10 Å", "from_the_defect_Å": 1.94, "in_the_perfect_film": "O at 2.10, 2.14, 2.17, 2.19, 2.19 and 2.22 Å; nearest metal Zn at 3.06 Å", "moved_from_there_Å": 0.19, "spin_in_s,_p_and_d": {"r²SCAN": "0.033 0.031 0.012", "LAK": "0.032 0.033 0.012", "HSE06": "0.038 0.033 0.012"}, "isotropic_coupling_MHz": {"r²SCAN": 980, "LAK": 886, "HSE06": 1049}, "principal_values_MHz": {"r²SCAN": [938, 941, 1062], "LAK": [842, 843, 974], "HSE06": [1004, 1005, 1139]}}, {"nucleus": "¹⁷O of atom 106", "neighbours_(and_how_many_O_each_metal_has)": "Ga at 1.91 Å (3 O), In at 2.16 Å (6 O), In at 2.26 Å (5 O)", "from_the_defect_Å": 2.95, "in_the_perfect_film": "Ga at 1.90 Å (4 O), In at 2.15 Å (6 O), In at 2.25 Å (5 O)", "moved_from_there_Å": 0.07, "spin_in_s,_p_and_d": {"r²SCAN": "0.006 0.069 0.000", "LAK": "0.006 0.073 0.000", "HSE06": "0.006 0.067 0.000"}, "isotropic_coupling_MHz": {"r²SCAN": -53.0, "LAK": -56.4, "HSE06": -51.8}, "principal_values_MHz": {"r²SCAN": [-39.3, -39.7, -79.9], "LAK": [-42.9, -43.3, -83.0], "HSE06": [-38.2, -38.6, -78.5]}}, {"nucleus": "¹⁷O of atom 72", "neighbours_(and_how_many_O_each_metal_has)": "In at 2.12 Å (5 O), In at 2.14 Å (5 O), Zn at 2.14 Å (5 O), In at 2.23 Å (6 O)", "from_the_defect_Å": 3.18, "in_the_perfect_film": "Zn at 2.10 Å (5 O), In at 2.11 Å (5 O), In at 2.17 Å (6 O), In at 2.20 Å (6 O)", "moved_from_there_Å": 0.06, "spin_in_s,_p_and_d": {"r²SCAN": "0.003 0.050 0.000", "LAK": "0.003 0.051 0.000", "HSE06": "0.003 0.047 0.000"}, "isotropic_coupling_MHz": {"r²SCAN": -27.1, "LAK": -28.7, "HSE06": -27.2}, "principal_values_MHz": {"r²SCAN": [-17.2, -17.3, -46.7], "LAK": [-19.2, -19.4, -47.4], "HSE06": [-17.6, -17.8, -46.2]}}, {"nucleus": "¹¹⁵In of atom 4", "neighbours": "O at 2.09, 2.14, 2.16, 2.18, 2.21 and 2.31 Å; nearest metal In at 3.16 Å", "from_the_defect_Å": 4.62, "in_the_perfect_film": "O at 2.09, 2.13, 2.15, 2.19, 2.22 and 2.28 Å; nearest metal In at 3.17 Å", "moved_from_there_Å": 0.04, "spin_in_s,_p_and_d": {"r²SCAN": "0.003 0.002 0.001", "LAK": "0.002 0.002 0.001", "HSE06": "0.003 0.002 0.001"}, "isotropic_coupling_MHz": {"r²SCAN": 79.0, "LAK": 67.5, "HSE06": 70.7}, "principal_values_MHz": {"r²SCAN": [76.1, 76.5, 84.5], "LAK": [64.5, 64.8, 73.1], "HSE06": [67.8, 68.1, 76.1]}}, {"nucleus": "¹¹⁵In of atom 7", "neighbours": "O at 2.08, 2.09, 2.16, 2.18 and 2.25 Å; nearest metal Ga at 3.18 Å", "from_the_defect_Å": 4.52, "in_the_perfect_film": "O at 2.08, 2.08, 2.14, 2.19 and 2.20 Å; nearest metal Ga at 3.23 Å", "moved_from_there_Å": 0.11, "spin_in_s,_p_and_d": {"r²SCAN": "0.003 0.001 0.000", "LAK": "0.003 0.001 0.000", "HSE06": "0.003 0.001 0.000"}, "isotropic_coupling_MHz": {"r²SCAN": 102, "LAK": 77, "HSE06": 87}, "principal_values_MHz": {"r²SCAN": [100, 101, 105], "LAK": [75, 75, 80], "HSE06": [85, 85, 90]}}], "ESR_pattern's_standard_deviation_mT": {"whole": {"r²SCAN": 118.3, "LAK": 111.0, "HSE06": 123.9}, "without_the_nucleus_that_adds_most": {"r²SCAN": 62.0, "LAK": 63.4, "HSE06": 60.9}}, "run_times": ["r²SCAN single point with spin, and hyperfine couplings, in VASP (170 atoms): 2,559 s on 16 vCPUs (AMD EPYC).", "LAK single point with spin, and hyperfine couplings, in VASP (170 atoms): 3,068 s on 16 vCPUs (AMD EPYC).", "HSE06 single point with spin, and hyperfine couplings, in VASP (170 atoms): 3,580 s on 32 vCPUs (AMD EPYC)."]}